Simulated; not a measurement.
{"formula": "LiUO2(AsO4)·4H2O", "space_group": "P4/n", "property": "point defect", "of": {"defect": "O vacancy", "site_is_one_of": [["O", "2c", 0.25, 0.25, 0.1914], ["O", "2c", 0.25, 0.25, 0.5863], ["O", "8g", 0.0283, 0.8052, 0.1231], ["O", "8g", 0.0713, 0.6824, 0.6134]]}, "method": {"name": "r²SCAN+rVV10 supercell at one k-point, searched from several starting structures in PBEsol, corrected for its size, and set against HSE06's band edges", "program": "VASP 6.6.1, with our DFT code for the band edges and the permittivity, and pydefect 0.10.1 for the correction", "known_error": "Seven anion vacancies' levels were 0.6 eV from measured ones on average; formation energies were 0.5 eV off for Schottky and Frenkel pairs, nearly all in halides, and a like calculation of neutral oxygen vacancies was 0.8 eV off."}, "notes": ["The remaining notes are on the crystal's structure and ground state.", "Where empty 5f levels set the gap, that in r²SCAN+rVV10 can be far narrower than a hybrid functional's, and we haven't tested it against measurement.", "With spin–orbit coupling a gap in r²SCAN+rVV10 is usually too narrow, so it needn't be nearer the real one than the gap without."], "caution": "Some of these results are doubtful; see the notes after them.", "values": {"stable_charges": null, "transition_levels": null, "formation_energy_with_fermi_level_at_valence_band_top_eV": null, "formation_energy_with_fermi_level_in_mid_gap_eV": null}, "structure": {"origin_choice": 2, "cell": {"a": 6.993, "c": 9.052}, "sites": [["Li", "2a", 0.25, 0.75, 0], ["U", "2c", 0.25, 0.25, 0.3889], ["H", "8g", 0.0807, 0.1087, 0.8918], ["H", "8g", 0.0717, 0.8376, 0.2229], ["As", "2b", 0.25, 0.75, 0.5], ["O", "2c", 0.25, 0.25, 0.1914], ["O", "2c", 0.25, 0.25, 0.5863], ["O", "8g", 0.0283, 0.8052, 0.1231], ["O", "8g", 0.0713, 0.6824, 0.6134]], "relaxed_in": "r²SCAN+rVV10", "starting_structure": "a measured one, of the deuterated compound, from the Crystallography Open Database"}, "ground_state": {"method": "r²SCAN+rVV10", "program": "our DFT code", "energy_above_hull_meV_per_atom": 0, "magnetic_order": "none"}, "notes_on_the_results": {"notes": ["Those differ slightly, which adds to the error of any difference between the runs, and can by itself fail a check.", "Charges from +2 to 0 were calculated, in a supercell of 84 atoms whose images lie 9.9 Å apart. There, at one mean-value k-point, away from Γ, VASP relaxed six defect structures with PBEsol, and then, with r²SCAN+rVV10, the best at each charge that the defect held. A relaxation stops, often at its first step in the second functional, once it is predicted to gain under 4 meV more in the first or 8 meV in the second, and that gain is counted. One that runs out of steps may have up to 50 meV left. The size correction (after Kumagai and Oba) uses a static permittivity of 4.3 to 7.2 by axis. Of the four sites that O has, only three were calculated.", "The band edges are HSE06's, by our DFT code, 5.0 eV apart. Aligned by the mean electrostatic potential, HSE06's valence-band top lies 1.00 eV below r²SCAN+rVV10's, and its conduction-band bottom 1.07 eV above r²SCAN+rVV10's, whose gap is 2.94 eV with the supercell's settings. These values leave out spin–orbit coupling, which narrows the ground state's gap by 0.34 eV. Unless it is said below, a deep level stays put while those edges move, so its depth changes by that edge's shift.", "The defect's levels aren't settled, since at a charge of +1 and 0 a run didn't finish or didn't settle.", "The study goes on without counting those runs of the defect, so none of the numbers below is settled. That leaves no calculated state at a charge of 0, though one there may be stable. It may lie far lower, so any formation energy below may be far too high, and any charge beyond those that were calculated is a guess. As the Fermi level rises through the gap, the defect's charge goes from +2 to +1, then 0. (+2/+1) lies 1.55 eV above the valence-band top and 3.47 eV below the conduction-band bottom: its electron traps itself on a single U (one with 5 O neighbours). That comes from the closed shell's own orbital, counted from the band edge, which avoids the self-interaction that spreads such a carrier. This level moves with that edge, so HSE06's shift is no part of its depth. (+1/0) isn't settled: at a charge of 0, a state that holds its electron may be missing. It isn't known whether the defect can turn negative.", "At a charge of +2, its nearest U (at first 1.79 Å away) moves about 0.2 Å outwards. At a charge of +1 the defect has the trapped electron. 99% of its orbital is on one U. The U's 5 bonds to O, of 1.81 to 2.12 Å, lengthen by between 0.00 and 0.07 Å.", "Formation energy, not settled: 1.43 eV with the Fermi level in mid-gap (−2.63 eV at the valence-band top and 3.69 eV or less at the conduction-band bottom), under the conditions of growth that favour the defect most, with a chemical potential, counted from the element at 0 K, of −1.70 eV for O, in equilibrium with solid H₂O from the Materials Project, solid LiH₆AsO₆ from our own calculations and solid U₁₃O₃₄ from the Materials Project. Under the conditions that favour it least, it costs 0.60 eV more. Where the energy is below zero, the defect would form until it had moved the Fermi level.", "At a charge of +1 the defect can capture a hole from the valence-band top, which frees 1.55 eV. Its luminescence isn't settled, since its levels aren't, so these numbers are only for information. The atoms then move, by 1.3 amu^½ Å in mass-weighted distance, and give 0.69 eV to phonons, so the emission peaks at 0.86 eV. Of that relaxation, 0.39 eV is the correction for the cell's size, mostly for the ions' polarisation beyond it. The motion and its forces are only those within the cell. By the forces that set off that motion, the phonons' mean energy is 94 meV, and so the Huang–Rhys factor is 7.3. That makes the band 0.60 eV wide at half its height in the cold, and 0.62 eV at 300 K. The two states' parabolas cross 0.27 eV up, which is the classical barrier to capture without light. Any error in HSE06's gap passes into these energies.", "At a charge of +1 and 0 at least one starting structure didn't settle, or rearranged the whole cell, and is left out. It didn't settle on every site, so a lower one may have been missed. Much of the conduction-band bottom lies on U, whose 5f levels r²SCAN+rVV10 misplaces, so the defect's levels are less sure than usual."]}, "run_times": {"this_property": ["Our DFT code, r²SCAN single point (42 atoms, 36 k-points): 28 s on 4 vCPUs (AMD EPYC).", "Our DFT code, r²SCAN single point (42 atoms, 96 k-points): 15 s on 16 vCPUs (AMD EPYC).", "Our DFT code, r²SCAN single point with band energies, 2 runs (42 atoms, 36 k-points): 11 s (bands at 17 k-points) and 15 s (bands at 37 k-points) on 16 vCPUs (AMD EPYC).", "Our DFT code, HSE06 single point (42 atoms, 32 k-points): 2.0 min on 16 vCPUs (AMD EPYC).", "Our DFT code, r²SCAN single point with band energies (42 atoms, 54 k-points, bands at 4 k-points): 10 s on 16 vCPUs (AMD EPYC).", "Our DFT code, r²SCAN DFPT Γ-point phonons, permittivity and Born charges with their ground state (42 atoms, 36 k-points, 144-point k-mesh for the field's response in a reduced basis): 19 min on 16 vCPUs (AMD EPYC).", "pydefect, finite-size charge corrections, 7 runs: 2 to 5 s each on 4 vCPUs, summing to 19 s.", "Its runs, timed or not, include those on the perfect crystal, and any on an element, but not those behind its hull of competing phases."]}}